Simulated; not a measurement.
{"material": "PtTe₂ on O-terminated diamond(111)", "family": "contacts to diamond", "design": {"semiconductor": "diamond", "face": "(111)", "contact": "PtTe2", "termination": "O"}, "name": "PtTe₂ on O-terminated diamond(111)", "semiconductor": "diamond", "semiconductor_face": "(111)", "contact": "PtTe2", "contact_structure": "relaxed from COD 1537197", "contact_space_group": "P-3m1", "spin": "none, so any magnetic order is left out", "terminating_element": "O", "segregated_element": null, "method": "Periodic cells of alternating semiconductor and contact, each with two interfaces and its own orientation of the contact, which takes the strain. The learned potential PET-MAD chose each cell's endings and arrangement. Our DFT code then relaxed all but the semiconductor's middle in r²SCAN (PAW, 480 eV). A barrier joins r²SCAN's Fermi level to the bulk's HSE06 band edges through the electrostatic potential in that middle, with spin–orbit coupling in the valence edge. It and the interface energy are means of the cell's two interfaces. The interface energy is against the bulk semiconductor and the strained contact, whose strain energy is the learned potential's, at the chemical potentials given, which are in the middle of any range that is left free, and against the pure element for any added atoms. That with no reservoir has each cell at the potentials that favour it least, of those that the two crystals allow. A relaxation has settled once its forces are under 0.12 eV/Å and the next step promises under 0.03 eV, or once they are under 0.35 eV/Å and two steps have gained under 0.03 eV.", "check_against_measurements": {"summary": "This method failed its comparison with measurements on such contacts. Against published hole barriers of 38 contacts on bare or terminated diamond, it was 0.62 eV off (root mean square), and 0.31 eV too high on average. The difference between two contacts or terminations was 0.66 eV off, which ties with the 0.67 eV of predicting none. Compounds and interface energies are unchecked. That comparison came before terminated faces were made to keep their order, and a rerun of most of those cases was no better. The calculated gap is 5.30 eV, against a measured 5.47 (as quoted by Baumann and Nemanich, Journal of Applied Physics 83, 2072, 1998). So these values are this method's, and aren't known to be a real contact's.", "properties": {}}, "notes": ["the interface energy includes the added atoms' binding, against their own gas or crystal, so it can be negative", "every interface is clean and at 0 K; the search lets the outer 3 to 4 Å of each crystal mix, which for a reactive metal can take up most or all of the contact, as that may be only 11 Å thick", "the search is short and can miss the lowest arrangement, and the barriers have no image lowering or band bending", "the k-mesh is shifted to leave out the zone's centre, so states at a band's very edge aren't sampled; a negative barrier means that the Fermi level lies in the band, and its size is rough", "VASP supplied the band edges' small steps from the k-mesh to the true extrema, and the spin–orbit shift", "each face has one terminating atom for each of its outer atoms, and the search favoured arrangements that keep that layer on it under the contact"], "electron_barrier_eV": 3.95, "hole_barrier_eV": 1.35, "hse06_band_gap_eV": 5.3, "interface_energy_J_per_m2": -0.61, "interface_energy_with_no_reservoir_J_per_m2": -0.47, "values_are": "means over the cells", "cells_without_a_result": 0, "barrier_standard_error_eV": 0.34, "barrier_standard_error_is": "from these cells' scatter", "chemical_potentials_against_the_elements_eV": {"C": 0.0, "Pt": -0.64, "Te": -0.32}, "cells": [{"contact_face": "(0001)", "contact_strains_percent": [-6.7, -6.7], "area_angstrom2": 49.4, "formula": "C162O18Pt8Te24", "electron_barrier_eV": 3.26, "hole_barrier_eV": 2.04, "interface_energy_J_per_m2": -0.78, "rough_electron_barriers_at_the_semiconductors_upper_and_lower_faces_from_the_field_in_its_middle_eV": [3.2, 3.31], "k_mesh": [4, 4, 1], "largest_force_eV_per_angstrom": 0.128, "relaxation_settled": true, "thickest_mixed_layer_angstrom": 0.0, "contact_atoms": 32, "contact_atoms_over_3.6_angstrom_from_the_semiconductors": 26, "structure_from_the_learned_potential": {"lattice_angstrom": [[7.553, 0.0, 0.0], [-3.777, 6.541, 0.0], [4.39, -3.284, 42.005]], "species": ["Te", "Te", "Te", "Te", "Te", "Te", "Te", "Te", "O", "O", "O", "O", "O", "O", "O", "O", "O", "C", "C", "C", "C", "C", "C", "C", "C", "C", "C", "C", "C", "C", "C", "C", "C", "C", "C", "C", "C", "C", "C", "C", "C", "C", "C", "C", "C", "C", "C", "C", "C", "C", "C", "C", "C", "C", "C", "C", "C", "C", "C", "C", "C", "C", "C", "C", "C", "C", "C", "C", "C", "C", "C", "C", "C", "C", "C", "C", "C", "C", "C", "C", "C", "C", "C", "C", "C", "C", "C", "C", "C", "C", "C", "C", "C", "C", "C", "C", "C", "C", "C", "C", "C", "C", "C", "C", "C", "C", "C", "C", "C", "C", "C", "C", "C", "C", "C", "C", "C", "C", "C", "C", "C", "C", "C", "C", "C", "C", "C", "C", "C", "C", "C", "C", "C", "C", "C", "C", "C", "C", "C", "C", "C", "C", "C", "C", "C", "C", "C", "C", "C", "C", "C", "C", "C", "C", "C", "C", "C", "C", "C", "C", "C", "C", "C", "C", "C", "C", "C", "C", "C", "C", "C", "C", "C", "C", "C", "C", "C", "C", "C", "O", "O", "O", "O", "O", "O", "O", "O", "O", "Te", "Te", "Te", "Te", "Te", "Te", "Te", "Te", "Pt", "Pt", "Pt", "Pt", "Te", "Te", "Te", "Te", "Te", "Te", "Te", "Te", "Pt", "Pt", "Pt", "Pt"], "cartesian_positions_angstrom": [[5.677, 1.094, -16.246], [1.886, 1.094, -16.246], [3.78, 4.377, -16.245], [0.004, 4.369, -16.241], [3.763, 2.194, -12.869], [2.544, 0.002, -11.022], [6.284, 2.203, -11.025], [2.502, 4.345, -11.029], [3.845, 5.127, -9.916], [1.19, 0.776, -9.916], [6.294, 0.643, -9.914], [3.855, 0.769, -9.873], [2.511, 2.826, -9.88], [-1.267, 5.014, -9.86], [4.965, 2.961, -9.879], [0.068, 2.946, -9.862], [1.187, 5.132, -9.86], [3.771, 5.083, -8.486], [1.264, 0.73, -8.484], [6.29, 0.733, -8.482], [-1.261, 5.089, -8.46], [3.77, 0.721, -8.458], [-0.002, 2.907, -8.465], [2.513, 2.915, -8.463], [1.26, 5.09, -8.462], [5.042, 2.908, -8.463], [-2.525, 5.815, -7.968], [3.777, 3.635, -7.966], [-0.002, 5.812, -7.952], [5.033, 1.453, -7.966], [0.001, 1.452, -7.969], [2.515, 1.457, -7.963], [2.519, 5.819, -7.968], [1.255, 3.636, -7.953], [-1.257, 3.634, -7.951], [-0.001, 5.814, -6.416], [-2.52, 5.815, -6.418], [3.778, 3.634, -6.42], [5.034, 1.454, -6.421], [2.516, 1.455, -6.419], [2.517, 5.816, -6.422], [1.258, 3.635, -6.416], [0.001, 1.452, -6.422], [-1.261, 3.635, -6.416], [7.551, 0.0, -5.91], [1.258, 6.542, -5.906], [2.519, 4.361, -5.905], [5.034, 4.36, -5.904], [6.294, 2.18, -5.906], [3.775, 2.181, -5.906], [-1.259, 6.543, -5.905], [-0.002, 4.361, -5.902], [1.259, 2.182, -5.905], [-0.001, 0.001, -4.368], [-0.001, 4.361, -4.367], [1.26, 6.541, -4.365], [-2.519, 4.363, -4.365], [2.517, 4.363, -4.364], [-1.258, 2.179, -4.366], [1.258, 2.179, -4.364], [3.774, 2.18, -4.365], [2.516, 0.001, -4.365], [5.035, 2.907, -3.855], [3.777, 5.089, -3.852], [6.294, 0.727, -3.851], [-0.0, 2.908, -3.852], [-1.259, 5.088, -3.852], [1.257, 0.726, -3.851], [2.516, 2.908, -3.853], [1.256, 5.087, -3.851], [3.776, 0.727, -3.853], [5.036, 2.907, -2.313], [3.777, 5.088, -2.313], [6.294, 0.727, -2.313], [0.0, 2.907, -2.313], [-1.259, 5.088, -2.313], [1.259, 0.727, -2.313], [2.518, 2.907, -2.313], [1.259, 5.088, -2.313], [3.777, 0.727, -2.313], [-1.259, 3.634, -1.799], [-2.518, 5.814, -1.799], [0.0, 1.454, -1.799], [1.259, 3.634, -1.799], [0.0, 5.814, -1.799], [2.518, 1.454, -1.799], [3.777, 3.634, -1.799], [2.518, 5.814, -1.799], [5.036, 1.454, -1.799], [-1.259, 3.634, -0.257], [-2.518, 5.814, -0.257], [0.0, 1.454, -0.257], [1.259, 3.634, -0.257], [0.0, 5.814, -0.257], [2.518, 1.454, -0.257], [3.777, 3.634, -0.257], [2.518, 5.814, -0.257], [5.036, 1.454, -0.257], [0.0, 4.361, 0.257], [-1.259, 6.541, 0.257], [1.259, 2.18, 0.257], [2.518, 4.361, 0.257], [1.259, 6.541, 0.257], [3.777, 2.18, 0.257], [5.036, 4.361, 0.257], [0.0, 0.0, 0.257], [-1.259, 2.18, 0.257], [0.0, 4.361, 1.799], [-1.259, 6.541, 1.799], [1.259, 2.18, 1.799], [2.518, 4.361, 1.799], [1.259, 6.541, 1.799], [3.777, 2.18, 1.799], [5.036, 4.361, 1.799], [0.0, 0.0, 1.799], [-1.259, 2.18, 1.799], [1.259, 5.088, 2.313], [3.777, 0.727, 2.313], [2.518, 2.907, 2.313], [3.777, 5.088, 2.313], [6.294, 0.727, 2.313], [5.036, 2.907, 2.313], [-1.259, 5.088, 2.313], [1.259, 0.727, 2.313], [0.0, 2.907, 2.313], [1.258, 5.088, 3.853], [3.776, 0.727, 3.853], [2.517, 2.907, 3.853], [3.776, 5.088, 3.852], [6.294, 0.726, 3.852], [5.035, 2.908, 3.852], [-1.259, 5.087, 3.853], [1.258, 0.728, 3.853], [0.0, 2.907, 3.852], [0.0, 5.814, 4.366], [1.258, 3.634, 4.365], [2.517, 1.454, 4.366], [3.776, 3.634, 4.365], [-0.002, 1.454, 4.367], [-2.518, 5.814, 4.365], [2.518, 5.814, 4.364], [5.036, 1.454, 4.365], [-1.259, 3.633, 4.367], [-0.0, 5.815, 5.906], [1.259, 3.634, 5.905], [2.518, 1.455, 5.905], [3.775, 3.634, 5.905], [2.518, 5.815, 5.904], [-2.519, 5.815, 5.906], [-0.002, 1.453, 5.909], [-1.26, 3.632, 5.908], [5.036, 1.454, 5.908], [2.517, 0.0, 6.416], [2.518, 4.362, 6.419], [3.774, 6.541, 6.422], [-0.0, 4.359, 6.418], [1.256, 2.181, 6.42], [5.037, 0.0, 6.42], [3.777, 2.181, 6.42], [-1.26, 2.18, 6.429], [-2.519, 4.358, 6.419], [2.517, 0.0, 7.95], [2.516, 4.359, 7.962], [3.778, 6.542, 7.964], [-0.001, 4.361, 7.961], [1.256, 2.178, 7.965], [3.776, 2.18, 7.962], [5.035, 0.002, 7.965], [-2.518, 4.361, 7.965], [-1.261, 2.18, 7.982], [1.263, 0.725, 8.466], [2.514, 2.9, 8.467], [-1.261, 5.091, 8.465], [3.773, 0.724, 8.466], [1.256, 5.092, 8.465], [3.78, 5.087, 8.465], [0.003, 2.909, 8.483], [5.03, 2.911, 8.483], [6.294, 0.721, 8.483], [-1.2, 5.128, 9.868], [3.716, 0.765, 9.869], [1.258, 0.65, 9.87], [1.258, 5.009, 9.884], [2.589, 2.945, 9.889], [3.703, 5.136, 9.886], [-0.062, 2.951, 9.918], [5.023, 2.833, 9.917], [6.373, 0.753, 9.917], [1.256, 6.523, 11.029], [1.278, 2.18, 11.029], [-2.538, 4.382, 11.027], [2.518, 4.364, 12.872], [2.515, -0.005, 16.231], [6.291, 0.01, 16.248], [4.418, 3.257, 16.248], [0.614, 3.256, 16.251], [0.626, 5.446, 17.791], [2.517, 2.174, 17.79], [-3.148, 5.446, 17.79], [-1.26, 2.174, 17.816], [2.517, 4.356, 19.329], [4.398, 1.08, 19.344], [-1.26, 4.365, 19.342], [0.637, 1.081, 19.342], [0.616, 3.267, 22.672], [2.5, -0.007, 22.669], [4.393, 3.272, 22.667], [6.287, -0.007, 22.667], [0.618, 5.445, 24.209], [2.504, 2.176, 24.209], [-3.159, 5.445, 24.224], [-1.27, 2.176, 24.208]]}, "structure_relaxed_in_r2scan": {"lattice_angstrom": [[7.553, 0.0, 0.0], [-3.777, 6.541, 0.0], [4.449, -3.28, 42.317]], "species": ["Te", "Te", "Te", "Te", "Te", "Te", "Te", "Te", "O", "O", "O", "O", "O", "O", "O", "O", "O", "C", "C", "C", "C", "C", "C", "C", "C", "C", "C", "C", "C", "C", "C", "C", "C", "C", "C", "C", "C", "C", "C", "C", "C", "C", "C", "C", "C", "C", "C", "C", "C", "C", "C", "C", "C", "C", "C", "C", "C", "C", "C", "C", "C", "C", "C", "C", "C", "C", "C", "C", "C", "C", "C", "C", "C", "C", "C", "C", "C", "C", "C", "C", "C", "C", "C", "C", "C", "C", "C", "C", "C", "C", "C", "C", "C", "C", "C", "C", "C", "C", "C", "C", "C", "C", "C", "C", "C", "C", "C", "C", "C", "C", "C", "C", "C", "C", "C", "C", "C", "C", "C", "C", "C", "C", "C", "C", "C", "C", "C", "C", "C", "C", "C", "C", "C", "C", "C", "C", "C", "C", "C", "C", "C", "C", "C", "C", "C", "C", "C", "C", "C", "C", "C", "C", "C", "C", "C", "C", "C", "C", "C", "C", "C", "C", "C", "C", "C", "C", "C", "C", "C", "C", "C", "C", "C", "C", "C", "C", "C", "C", "C", "O", "O", "O", "O", "O", "O", "O", "O", "O", "Te", "Te", "Te", "Te", "Te", "Te", "Te", "Te", "Pt", "Pt", "Pt", "Pt", "Te", "Te", "Te", "Te", "Te", "Te", "Te", "Te", "Pt", "Pt", "Pt", "Pt"], "cartesian_positions_angstrom": [[5.691, 1.064, -16.158], [1.891, 1.056, -16.163], [3.796, 4.353, -16.163], [0.014, 4.339, -16.16], [3.745, 2.133, -12.75], [2.499, -0.021, -11.051], [6.275, 2.215, -11.059], [2.524, 4.366, -11.056], [3.854, 5.123, -9.896], [1.192, 0.784, -9.906], [6.278, 0.661, -9.913], [3.817, 0.754, -9.886], [2.52, 2.852, -9.882], [-1.25, 5.016, -9.855], [4.968, 2.94, -9.878], [0.05, 2.942, -9.862], [1.203, 5.117, -9.873], [3.778, 5.085, -8.487], [1.262, 0.73, -8.492], [6.292, 0.732, -8.497], [-1.255, 5.084, -8.466], [3.768, 0.72, -8.483], [0.001, 2.91, -8.472], [2.516, 2.918, -8.48], [1.257, 5.087, -8.478], [5.042, 2.905, -8.476], [-2.518, 5.815, -7.971], [3.78, 3.635, -7.969], [0.0, 5.813, -7.957], [5.033, 1.45, -7.974], [0.0, 1.454, -7.974], [2.516, 1.457, -7.972], [2.518, 5.817, -7.976], [1.258, 3.637, -7.958], [-1.257, 3.633, -7.954], [0.001, 5.814, -6.42], [-2.519, 5.816, -6.426], [3.779, 3.635, -6.426], [5.035, 1.451, -6.427], [2.516, 1.456, -6.427], [2.518, 5.817, -6.428], [1.259, 3.635, -6.421], [0.0, 1.452, -6.427], [-1.259, 3.634, -6.419], [7.553, 0.0, -5.911], [1.259, 6.542, -5.91], [2.519, 4.361, -5.912], [5.035, 4.362, -5.908], [6.294, 2.179, -5.911], [3.776, 2.18, -5.912], [-1.259, 6.543, -5.912], [-0.0, 4.36, -5.905], [1.258, 2.181, -5.91], [-0.0, 0.0, -4.369], [0.0, 4.361, -4.367], [1.259, 6.541, -4.369], [-2.518, 4.361, -4.368], [2.518, 4.361, -4.37], [-1.259, 2.18, -4.369], [1.258, 2.18, -4.368], [3.777, 2.18, -4.37], [2.518, 0.0, -4.37], [5.035, 2.907, -3.855], [3.776, 5.088, -3.854], [6.294, 0.727, -3.854], [-0.0, 2.908, -3.854], [-1.259, 5.088, -3.854], [1.259, 0.727, -3.855], [2.518, 2.907, -3.855], [1.259, 5.088, -3.854], [3.777, 0.727, -3.855], [5.036, 2.907, -2.313], [3.777, 5.088, -2.313], [6.294, 0.727, -2.313], [0.0, 2.907, -2.313], [-1.259, 5.088, -2.313], [1.259, 0.727, -2.313], [2.518, 2.907, -2.313], [1.259, 5.088, -2.313], [3.777, 0.727, -2.313], [-1.259, 3.634, -1.799], [-2.518, 5.814, -1.799], [0.0, 1.454, -1.799], [1.259, 3.634, -1.799], [0.0, 5.814, -1.799], [2.518, 1.454, -1.799], [3.777, 3.634, -1.799], [2.518, 5.814, -1.799], [5.036, 1.454, -1.799], [-1.259, 3.634, -0.257], [-2.518, 5.814, -0.257], [0.0, 1.454, -0.257], [1.259, 3.634, -0.257], [0.0, 5.814, -0.257], [2.518, 1.454, -0.257], [3.777, 3.634, -0.257], [2.518, 5.814, -0.257], [5.036, 1.454, -0.257], [0.0, 4.361, 0.257], [-1.259, 6.541, 0.257], [1.259, 2.18, 0.257], [2.518, 4.361, 0.257], [1.259, 6.541, 0.257], [3.777, 2.18, 0.257], [5.036, 4.361, 0.257], [0.0, 0.0, 0.257], [-1.259, 2.18, 0.257], [0.0, 4.361, 1.799], [-1.259, 6.541, 1.799], [1.259, 2.18, 1.799], [2.518, 4.361, 1.799], [1.259, 6.541, 1.799], [3.777, 2.18, 1.799], [5.036, 4.361, 1.799], [0.0, 0.0, 1.799], [-1.259, 2.18, 1.799], [1.259, 5.088, 2.313], [3.777, 0.727, 2.313], [2.518, 2.907, 2.313], [3.777, 5.088, 2.313], [6.294, 0.727, 2.313], [5.036, 2.907, 2.313], [-1.259, 5.088, 2.313], [1.259, 0.727, 2.313], [0.0, 2.907, 2.313], [1.26, 5.089, 3.854], [3.778, 0.728, 3.856], [2.517, 2.907, 3.854], [3.777, 5.087, 3.854], [6.295, 0.726, 3.854], [5.035, 2.908, 3.855], [-1.259, 5.088, 3.855], [1.259, 0.727, 3.855], [0.001, 2.907, 3.854], [0.001, 5.814, 4.367], [1.259, 3.635, 4.367], [2.518, 1.455, 4.369], [3.776, 3.634, 4.369], [-0.001, 1.454, 4.369], [-2.519, 5.814, 4.368], [2.518, 5.814, 4.369], [5.037, 1.455, 4.37], [-1.258, 3.633, 4.368], [0.0, 5.813, 5.908], [1.257, 3.632, 5.908], [2.518, 1.454, 5.911], [3.776, 3.631, 5.911], [2.517, 5.813, 5.91], [-2.516, 5.811, 5.908], [-0.002, 1.455, 5.91], [-1.258, 3.632, 5.909], [5.036, 1.454, 5.913], [2.52, -0.001, 6.42], [2.516, 4.357, 6.423], [3.776, 6.54, 6.418], [-0.0, 4.358, 6.425], [1.256, 2.181, 6.424], [5.035, 0.0, 6.424], [3.778, 2.18, 6.43], [-1.259, 2.182, 6.432], [-2.517, 4.356, 6.422], [2.52, -0.004, 7.954], [2.514, 4.358, 7.968], [3.777, 6.537, 7.956], [-0.001, 4.36, 7.968], [1.258, 2.177, 7.967], [3.774, 2.177, 7.977], [5.037, 0.0, 7.966], [-2.519, 4.357, 7.966], [-1.26, 2.181, 7.984], [1.263, 0.722, 8.463], [2.51, 2.897, 8.484], [-1.264, 5.085, 8.475], [3.778, 0.722, 8.482], [1.255, 5.096, 8.481], [3.78, 5.084, 8.471], [0.004, 2.906, 8.494], [5.03, 2.912, 8.5], [6.295, 0.722, 8.483], [-1.223, 5.115, 9.867], [3.732, 0.752, 9.881], [1.264, 0.658, 9.853], [1.258, 5.038, 9.884], [2.555, 2.925, 9.888], [3.699, 5.118, 9.874], [-0.061, 2.96, 9.913], [5.015, 2.851, 9.918], [6.363, 0.756, 9.892], [1.28, 6.54, 11.066], [1.235, 2.154, 11.051], [-2.562, 4.407, 11.064], [2.455, 4.304, 12.773], [2.484, 0.057, 15.97], [6.262, 0.092, 15.996], [4.407, 3.305, 16.012], [0.561, 3.298, 16.003], [0.602, 5.499, 17.476], [2.483, 2.227, 17.497], [-3.176, 5.509, 17.494], [-1.296, 2.233, 17.558], [2.49, 4.411, 18.994], [4.356, 1.115, 19.027], [-1.28, 4.44, 19.023], [0.607, 1.136, 19.028], [0.684, 3.242, 23.131], [2.563, -0.038, 23.131], [4.465, 3.252, 23.131], [6.352, -0.03, 23.136], [0.684, 5.419, 24.64], [2.576, 2.15, 24.632], [-3.094, 5.422, 24.661], [-1.2, 2.153, 24.642]]}}, {"contact_face": "(0001)", "contact_strains_percent": [-5.0, -5.0], "area_angstrom2": 38.4, "formula": "C140O14Pt9Te18", "electron_barrier_eV": 4.29, "hole_barrier_eV": 1.01, "interface_energy_J_per_m2": -0.52, "k_mesh": [6, 6, 1], "largest_force_eV_per_angstrom": 0.101, "relaxation_settled": true, "thickest_mixed_layer_angstrom": 0.0, "contact_atoms": 27, "contact_atoms_over_3.6_angstrom_from_the_semiconductors": 21, "structure_from_the_learned_potential": {"lattice_angstrom": [[-1.259, 6.541, 0.0], [-5.035, -4.361, 0.0], [0.394, -2.192, 40.176]], "species": ["Te", "Te", "Te", "Pt", "Pt", "Pt", "Te", "Te", "Te", "O", "O", "O", "O", "O", "O", "O", "C", "C", "C", "C", "C", "C", "C", "C", "C", "C", "C", "C", "C", "C", "C", "C", "C", "C", "C", "C", "C", "C", "C", "C", "C", "C", "C", "C", "C", "C", "C", "C", "C", "C", "C", "C", "C", "C", "C", "C", "C", "C", "C", "C", "C", "C", "C", "C", "C", "C", "C", "C", "C", "C", "C", "C", "C", "C", "C", "C", "C", "C", "C", "C", "C", "C", "C", "C", "C", "C", "C", "C", "C", "C", "C", "C", "C", "C", "C", "C", "C", "C", "C", "C", "C", "C", "C", "C", "C", "C", "C", "C", "C", "C", "C", "C", "C", "C", "C", "C", "C", "C", "C", "C", "C", "C", "C", "C", "C", "C", "C", "C", "C", "C", "C", "C", "C", "C", "C", "C", "C", "C", "C", "C", "C", "C", "C", "C", "C", "C", "C", "C", "C", "C", "C", "C", "C", "C", "C", "C", "O", "O", "O", "O", "O", "O", "O", "Te", "Te", "Te", "Pt", "Pt", "Pt", "Te", "Te", "Te", "Te", "Te", "Te", "Pt", "Pt", "Pt", "Te", "Te", "Te"], "cartesian_positions_angstrom": [[-4.163, -0.011, -16.422], [-2.905, 3.562, -16.418], [-0.458, 0.695, -16.413], [-4.601, 2.062, -14.87], [-0.894, 2.915, -14.852], [-2.032, -0.716, -14.855], [-3.766, -2.235, -13.717], [-1.256, 5.075, -13.238], [-2.511, 1.441, -13.193], [-4.963, 0.0, -11.95], [-5.05, -4.29, -11.958], [-2.555, 4.315, -11.947], [-3.823, 2.218, -11.919], [-2.504, -0.058, -11.911], [-1.204, 2.225, -11.914], [-3.782, -2.126, -11.873], [-5.037, 0.006, -10.551], [-6.295, 2.175, -10.557], [-2.51, 4.362, -10.549], [-3.762, 2.18, -10.53], [-2.519, 0.013, -10.523], [-1.265, 2.174, -10.527], [-3.775, -2.183, -10.515], [-1.257, 5.087, -10.03], [-5.031, 2.902, -10.019], [-5.039, -1.453, -10.008], [-2.513, -1.449, -10.012], [-3.776, 0.731, -10.011], [-2.514, 2.909, -10.008], [-1.258, 0.727, -10.009], [-1.257, 5.087, -8.482], [-5.032, 2.903, -8.48], [-5.035, -1.45, -8.474], [-2.512, -1.452, -8.476], [-3.778, 0.726, -8.477], [-2.514, 2.908, -8.475], [-1.25, 0.725, -8.475], [-1.257, 3.635, -7.961], [-3.773, 3.633, -7.96], [-5.035, 1.452, -7.961], [-5.029, -2.907, -7.96], [-1.254, -0.727, -7.96], [-2.515, 1.451, -7.965], [-3.775, -0.725, -7.96], [-2.516, 1.454, -6.424], [-1.258, 3.634, -6.422], [-5.033, -2.908, -6.421], [-3.775, 3.634, -6.42], [-1.256, -0.728, -6.421], [-5.038, 1.455, -6.422], [-3.776, -0.726, -6.421], [-3.776, 2.18, -5.908], [-2.516, -0.001, -5.907], [-1.256, 2.18, -5.906], [-5.036, 0.002, -5.909], [-2.515, 4.361, -5.908], [-6.294, 2.18, -5.905], [-3.775, -2.18, -5.91], [-3.774, 2.183, -4.366], [-2.515, 0.002, -4.365], [-1.257, 2.181, -4.366], [-5.034, 0.002, -4.368], [0.0, 0.001, -4.366], [-2.516, 4.362, -4.368], [-3.776, -2.176, -4.369], [-5.034, -1.45, -3.852], [-1.257, 5.089, -3.853], [-3.775, 0.729, -3.853], [-5.034, 2.911, -3.855], [-1.256, 0.728, -3.851], [-2.515, 2.909, -3.853], [-2.515, -1.453, -3.853], [-5.036, -1.454, -2.313], [-1.259, 5.088, -2.313], [-3.777, 0.727, -2.313], [-5.036, 2.907, -2.313], [-1.259, 0.727, -2.313], [-2.518, 2.907, -2.313], [-2.518, -1.454, -2.313], [-3.777, -0.727, -1.799], [-5.036, 1.454, -1.799], [-2.518, 1.454, -1.799], [-3.777, 3.634, -1.799], [-5.036, -2.907, -1.799], [-1.259, 3.634, -1.799], [-1.259, -0.727, -1.799], [-3.777, -0.727, -0.257], [-5.036, 1.454, -0.257], [-2.518, 1.454, -0.257], [-3.777, 3.634, -0.257], [-5.036, -2.907, -0.257], [-1.259, 3.634, -0.257], [-1.259, -0.727, -0.257], [-2.518, 0.0, 0.257], [-3.777, 2.18, 0.257], [-1.259, 2.18, 0.257], [-2.518, 4.361, 0.257], [-3.777, -2.18, 0.257], [-5.036, 0.0, 0.257], [-1.259, 6.541, 0.257], [-2.518, 0.0, 1.799], [-3.777, 2.18, 1.799], [-1.259, 2.18, 1.799], [-2.518, 4.361, 1.799], [-3.777, -2.18, 1.799], [-5.036, 0.0, 1.799], [-1.259, 6.541, 1.799], [-1.259, 0.727, 2.313], [-2.518, 2.907, 2.313], [-5.036, -1.454, 2.313], [-1.259, 5.088, 2.313], [-2.518, -1.454, 2.313], [-3.777, 0.727, 2.313], [-5.036, 2.907, 2.313], [-1.255, 0.727, 3.854], [-2.518, 2.909, 3.853], [-5.034, -1.455, 3.853], [-1.258, 5.088, 3.854], [-2.517, -1.455, 3.852], [-3.776, 0.724, 3.853], [-5.036, 2.909, 3.853], [-5.034, 1.453, 4.365], [-3.774, -0.731, 4.367], [-5.033, -2.906, 4.368], [-2.516, 1.453, 4.363], [-3.778, 3.635, 4.366], [-1.258, 3.634, 4.366], [-1.26, -0.727, 4.365], [-5.033, 1.452, 5.905], [-2.517, 1.453, 5.905], [-3.777, 3.633, 5.905], [-1.256, -0.729, 5.907], [-5.032, -2.907, 5.906], [-1.259, 3.632, 5.907], [-3.776, -0.729, 5.906], [-1.254, 2.179, 6.421], [-2.519, -0.005, 6.42], [-3.778, 2.181, 6.421], [-2.521, 4.357, 6.424], [-5.031, -4.357, 6.42], [-5.032, -0.004, 6.422], [-3.776, -2.18, 6.426], [-1.254, 2.178, 7.955], [-2.517, -0.002, 7.956], [-3.771, 2.18, 7.954], [-5.034, -4.358, 7.956], [-5.028, -0.004, 7.963], [-2.519, 4.353, 7.964], [-3.772, -2.181, 7.977], [-1.258, 5.082, 8.459], [-1.268, 0.728, 8.465], [-3.765, 0.734, 8.468], [-2.511, 2.892, 8.474], [-2.519, -1.455, 8.5], [-5.027, 2.911, 8.495], [-5.029, -1.462, 8.497], [-1.252, 5.146, 9.817], [-1.195, 0.708, 9.854], [-2.516, 2.972, 9.863], [-3.826, 0.689, 9.859], [-5.002, 2.845, 9.895], [-2.469, -1.4, 9.903], [-5.098, -1.434, 9.898], [-2.515, 1.44, 11.135], [-3.777, -2.192, 11.18], [-1.26, 5.039, 11.662], [-0.419, 0.767, 12.795], [-3.006, 3.563, 12.809], [-4.124, -0.062, 12.808], [-0.857, 2.83, 14.364], [-2.115, -0.721, 14.364], [-4.575, 2.146, 14.369], [-2.526, 1.418, 17.513], [-3.792, -2.217, 17.513], [-1.27, 5.046, 17.527], [-2.95, 3.598, 19.01], [-4.202, -0.04, 19.01], [-0.432, 0.686, 19.011], [-0.85, 2.865, 20.512], [-2.112, -0.763, 20.518], [-4.621, 2.143, 20.504]]}, "structure_relaxed_in_r2scan": {"lattice_angstrom": [[-1.259, 6.541, 0.0], [-5.035, -4.361, 0.0], [0.751, -2.32, 40.928]], "species": ["Te", "Te", "Te", "Pt", "Pt", "Pt", "Te", "Te", "Te", "O", "O", "O", "O", "O", "O", "O", "C", "C", "C", "C", "C", "C", "C", "C", "C", "C", "C", "C", "C", "C", "C", "C", "C", "C", "C", "C", "C", "C", "C", "C", "C", "C", "C", "C", "C", "C", "C", "C", "C", "C", "C", "C", "C", "C", "C", "C", "C", "C", "C", "C", "C", "C", "C", "C", "C", "C", "C", "C", "C", "C", "C", "C", "C", "C", "C", "C", "C", "C", "C", "C", "C", "C", "C", "C", "C", "C", "C", "C", "C", "C", "C", "C", "C", "C", "C", "C", "C", "C", "C", "C", "C", "C", "C", "C", "C", "C", "C", "C", "C", "C", "C", "C", "C", "C", "C", "C", "C", "C", "C", "C", "C", "C", "C", "C", "C", "C", "C", "C", "C", "C", "C", "C", "C", "C", "C", "C", "C", "C", "C", "C", "C", "C", "C", "C", "C", "C", "C", "C", "C", "C", "C", "C", "C", "C", "C", "C", "O", "O", "O", "O", "O", "O", "O", "Te", "Te", "Te", "Pt", "Pt", "Pt", "Te", "Te", "Te", "Te", "Te", "Te", "Pt", "Pt", "Pt", "Te", "Te", "Te"], "cartesian_positions_angstrom": [[-4.264, 0.056, -16.374], [-2.92, 3.614, -16.352], [-0.566, 0.747, -16.393], [-4.612, 2.11, -14.82], [-0.935, 2.935, -14.788], [-2.058, -0.68, -14.811], [-3.786, -2.191, -13.684], [-1.258, 5.088, -13.203], [-2.523, 1.451, -13.165], [-4.982, -0.018, -11.964], [-5.048, -4.301, -11.965], [-2.564, 4.325, -11.967], [-3.832, 2.21, -11.935], [-2.523, -0.054, -11.925], [-1.216, 2.207, -11.925], [-3.777, -2.168, -11.866], [-5.039, 0.006, -10.555], [-6.3, 2.178, -10.556], [-2.516, 4.361, -10.558], [-3.77, 2.179, -10.536], [-2.523, 0.006, -10.53], [-1.266, 2.173, -10.53], [-3.779, -2.182, -10.506], [-1.262, 5.088, -10.043], [-5.036, 2.9, -10.024], [-5.042, -1.451, -10.019], [-2.515, -1.452, -10.019], [-3.78, 0.728, -10.02], [-2.519, 2.909, -10.022], [-1.261, 0.724, -10.02], [-1.259, 5.091, -8.489], [-5.036, 2.904, -8.481], [-5.039, -1.449, -8.478], [-2.514, -1.451, -8.478], [-3.779, 0.729, -8.479], [-2.519, 2.912, -8.481], [-1.257, 0.728, -8.481], [-1.261, 3.639, -7.967], [-3.777, 3.635, -7.966], [-5.036, 1.453, -7.964], [-5.035, -2.907, -7.966], [-1.256, -0.724, -7.965], [-2.517, 1.456, -7.967], [-3.776, -0.724, -7.966], [-2.517, 1.456, -6.425], [-1.259, 3.637, -6.425], [-5.035, -2.906, -6.425], [-3.777, 3.636, -6.425], [-1.259, -0.726, -6.423], [-5.036, 1.455, -6.422], [-3.776, -0.726, -6.424], [-3.775, 2.183, -5.91], [-2.517, 0.003, -5.91], [-1.257, 2.182, -5.911], [-5.035, 0.001, -5.91], [-2.517, 4.362, -5.909], [-6.294, 2.182, -5.91], [-3.776, -2.18, -5.909], [-3.778, 2.18, -4.368], [-2.519, -0.0, -4.368], [-1.259, 2.182, -4.369], [-5.036, 0.001, -4.369], [-0.001, -0.0, -4.368], [-2.519, 4.361, -4.368], [-3.777, -2.181, -4.368], [-5.035, -1.453, -3.855], [-1.259, 5.087, -3.854], [-3.777, 0.726, -3.854], [-5.036, 2.907, -3.854], [-1.26, 0.727, -3.855], [-2.518, 2.907, -3.855], [-2.518, -1.454, -3.854], [-5.036, -1.454, -2.313], [-1.259, 5.088, -2.313], [-3.777, 0.727, -2.313], [-5.036, 2.907, -2.313], [-1.259, 0.727, -2.313], [-2.518, 2.907, -2.313], [-2.518, -1.454, -2.313], [-3.777, -0.727, -1.799], [-5.036, 1.454, -1.799], [-2.518, 1.454, -1.799], [-3.777, 3.634, -1.799], [-5.036, -2.907, -1.799], [-1.259, 3.634, -1.799], [-1.259, -0.727, -1.799], [-3.777, -0.727, -0.257], [-5.036, 1.454, -0.257], [-2.518, 1.454, -0.257], [-3.777, 3.634, -0.257], [-5.036, -2.907, -0.257], [-1.259, 3.634, -0.257], [-1.259, -0.727, -0.257], [-2.518, 0.0, 0.257], [-3.777, 2.18, 0.257], [-1.259, 2.18, 0.257], [-2.518, 4.361, 0.257], [-3.777, -2.18, 0.257], [-5.036, 0.0, 0.257], [-1.259, 6.541, 0.257], [-2.518, 0.0, 1.799], [-3.777, 2.18, 1.799], [-1.259, 2.18, 1.799], [-2.518, 4.361, 1.799], [-3.777, -2.18, 1.799], [-5.036, 0.0, 1.799], [-1.259, 6.541, 1.799], [-1.259, 0.727, 2.313], [-2.518, 2.907, 2.313], [-5.036, -1.454, 2.313], [-1.259, 5.088, 2.313], [-2.518, -1.454, 2.313], [-3.777, 0.727, 2.313], [-5.036, 2.907, 2.313], [-1.26, 0.727, 3.854], [-2.518, 2.908, 3.854], [-5.036, -1.453, 3.853], [-1.259, 5.089, 3.853], [-2.518, -1.453, 3.854], [-3.777, 0.728, 3.854], [-5.036, 2.908, 3.853], [-5.035, 1.454, 4.367], [-3.776, -0.727, 4.366], [-5.035, -2.906, 4.366], [-2.518, 1.454, 4.368], [-3.778, 3.634, 4.368], [-1.259, 3.635, 4.366], [-1.258, -0.727, 4.367], [-5.035, 1.455, 5.907], [-2.516, 1.455, 5.909], [-3.778, 3.634, 5.909], [-1.259, -0.726, 5.908], [-5.034, -2.904, 5.907], [-1.257, 3.635, 5.907], [-3.774, -0.728, 5.908], [-1.256, 2.183, 6.422], [-2.516, -0.001, 6.422], [-3.777, 2.181, 6.422], [-2.52, 4.36, 6.42], [-5.034, -4.356, 6.419], [-5.031, -0.002, 6.421], [-3.775, -2.18, 6.429], [-1.257, 2.18, 7.962], [-2.519, -0.0, 7.963], [-3.775, 2.182, 7.962], [-5.035, -4.357, 7.959], [-5.031, -0.003, 7.963], [-2.522, 4.357, 7.961], [-3.776, -2.18, 7.982], [-1.26, 5.086, 8.448], [-1.266, 0.728, 8.473], [-3.771, 0.733, 8.474], [-2.514, 2.901, 8.473], [-2.522, -1.453, 8.497], [-5.031, 2.91, 8.495], [-5.033, -1.458, 8.498], [-1.262, 5.108, 9.806], [-1.209, 0.704, 9.872], [-2.516, 2.969, 9.868], [-3.825, 0.7, 9.87], [-5.018, 2.854, 9.902], [-2.476, -1.418, 9.906], [-5.088, -1.43, 9.907], [-2.515, 1.456, 11.101], [-3.781, -2.183, 11.148], [-1.248, 5.071, 11.625], [-0.423, 0.784, 12.765], [-2.992, 3.586, 12.762], [-4.104, -0.041, 12.745], [-0.818, 2.835, 14.312], [-2.106, -0.705, 14.29], [-4.464, 2.137, 14.339], [-2.395, 1.367, 17.94], [-3.661, -2.25, 17.929], [-1.146, 5.018, 17.924], [-2.82, 3.559, 19.387], [-4.081, -0.076, 19.396], [-0.303, 0.653, 19.401], [-0.728, 2.831, 20.872], [-1.984, -0.804, 20.86], [-4.488, 2.107, 20.877]]}}, {"contact_face": "(0001)", "contact_strains_percent": [-5.0, -5.0], "area_angstrom2": 38.4, "formula": "C140O14Pt9Te18", "electron_barrier_eV": 4.29, "hole_barrier_eV": 1.01, "interface_energy_J_per_m2": -0.52, "k_mesh": [6, 6, 1], "largest_force_eV_per_angstrom": 0.124, "relaxation_settled": true, "thickest_mixed_layer_angstrom": 0.0, "contact_atoms": 27, "contact_atoms_over_3.6_angstrom_from_the_semiconductors": 21, "structure_from_the_learned_potential": {"lattice_angstrom": [[-1.259, 6.541, 0.0], [-5.035, -4.361, 0.0], [0.815, -0.037, 40.163]], "species": ["Te", "Te", "Te", "Pt", "Pt", "Pt", "Te", "Te", "Te", "O", "O", "O", "O", "O", "O", "O", "C", "C", "C", "C", "C", "C", "C", "C", "C", "C", "C", "C", "C", "C", "C", "C", "C", "C", "C", "C", "C", "C", "C", "C", "C", "C", "C", "C", "C", "C", "C", "C", "C", "C", "C", "C", "C", "C", "C", "C", "C", "C", "C", "C", "C", "C", "C", "C", "C", "C", "C", "C", "C", "C", "C", "C", "C", "C", "C", "C", "C", "C", "C", "C", "C", "C", "C", "C", "C", "C", "C", "C", "C", "C", "C", "C", "C", "C", "C", "C", "C", "C", "C", "C", "C", "C", "C", "C", "C", "C", "C", "C", "C", "C", "C", "C", "C", "C", "C", "C", "C", "C", "C", "C", "C", "C", "C", "C", "C", "C", "C", "C", "C", "C", "C", "C", "C", "C", "C", "C", "C", "C", "C", "C", "C", "C", "C", "C", "C", "C", "C", "C", "C", "C", "C", "C", "C", "C", "C", "C", "O", "O", "O", "O", "O", "O", "O", "Te", "Te", "Te", "Pt", "Pt", "Pt", "Te", "Te", "Te", "Te", "Te", "Te", "Pt", "Pt", "Pt", "Te", "Te", "Te"], "cartesian_positions_angstrom": [[-5.819, 1.441, -16.416], [-2.1, 2.125, -16.415], [-3.358, -1.438, -16.413], [-4.249, 2.854, -14.855], [-5.369, -0.778, -14.858], [-1.671, 0.06, -14.848], [-2.498, 4.338, -13.714], [-5.03, -2.915, -13.226], [-3.771, 0.72, -13.202], [-3.732, -2.124, -11.941], [-1.322, 2.199, -11.945], [-6.27, 2.115, -11.942], [-2.459, -0.018, -11.916], [-3.777, 2.237, -11.92], [-5.087, -0.024, -11.918], [-2.531, 4.386, -11.868], [-3.784, -2.179, -10.543], [-1.252, 2.173, -10.547], [-6.292, 2.188, -10.544], [-3.775, 2.17, -10.531], [-2.523, 0.003, -10.526], [-5.029, 0.007, -10.528], [-2.515, 4.361, -10.509], [-1.255, 0.728, -10.013], [-5.036, -1.454, -10.015], [-1.252, 5.094, -10.01], [-5.037, 2.909, -10.015], [-2.522, -1.454, -10.003], [-2.514, 2.899, -10.012], [-3.776, 0.725, -10.007], [-1.256, 0.728, -8.474], [-1.255, 5.094, -8.476], [-5.038, -1.454, -8.475], [-2.519, -1.455, -8.469], [-5.032, 2.909, -8.474], [-3.776, 0.725, -8.472], [-2.515, 2.904, -8.474], [-5.033, -2.908, -7.958], [-2.517, 1.452, -7.956], [-3.776, -0.729, -7.956], [-1.257, -0.726, -7.958], [-3.774, 3.634, -7.954], [-5.032, 1.455, -7.955], [-1.259, 3.637, -7.958], [-5.035, -2.907, -6.419], [-2.514, 1.452, -6.417], [-3.778, -0.728, -6.418], [-3.775, 3.635, -6.416], [-1.256, -0.726, -6.42], [-5.034, 1.453, -6.418], [-1.258, 3.636, -6.419], [-2.516, 4.362, -5.905], [-6.292, 2.181, -5.908], [-1.257, 2.182, -5.908], [-3.774, 2.18, -5.91], [-3.777, -2.182, -5.907], [-2.517, -0.003, -5.906], [-5.035, -0.001, -5.905], [-2.518, 4.361, -4.364], [-2.515, 0.001, -4.365], [0.002, -0.0, -4.367], [-3.774, -2.181, -4.366], [-1.258, 2.18, -4.366], [-3.775, 2.181, -4.369], [-5.033, 0.0, -4.364], [-5.033, -1.454, -3.851], [-1.258, 5.087, -3.853], [-3.774, 0.728, -3.852], [-5.033, 2.906, -3.852], [-1.255, 0.726, -3.85], [-2.517, 2.907, -3.852], [-2.516, -1.453, -3.85], [-5.036, -1.454, -2.313], [-1.259, 5.088, -2.313], [-3.777, 0.727, -2.313], [-5.036, 2.907, -2.313], [-1.259, 0.727, -2.313], [-2.518, 2.907, -2.313], [-2.518, -1.454, -2.313], [-3.777, -0.727, -1.799], [-5.036, 1.454, -1.799], [-2.518, 1.454, -1.799], [-3.777, 3.634, -1.799], [-5.036, -2.907, -1.799], [-1.259, 3.634, -1.799], [-1.259, -0.727, -1.799], [-3.777, -0.727, -0.257], [-5.036, 1.454, -0.257], [-2.518, 1.454, -0.257], [-3.777, 3.634, -0.257], [-5.036, -2.907, -0.257], [-1.259, 3.634, -0.257], [-1.259, -0.727, -0.257], [-2.518, 0.0, 0.257], [-3.777, 2.18, 0.257], [-1.259, 2.18, 0.257], [-2.518, 4.361, 0.257], [-3.777, -2.18, 0.257], [-5.036, 0.0, 0.257], [-1.259, 6.541, 0.257], [-2.518, 0.0, 1.799], [-3.777, 2.18, 1.799], [-1.259, 2.18, 1.799], [-2.518, 4.361, 1.799], [-3.777, -2.18, 1.799], [-5.036, 0.0, 1.799], [-1.259, 6.541, 1.799], [-1.259, 0.727, 2.313], [-2.518, 2.907, 2.313], [-5.036, -1.454, 2.313], [-1.259, 5.088, 2.313], [-2.518, -1.454, 2.313], [-3.777, 0.727, 2.313], [-5.036, 2.907, 2.313], [-1.262, 0.725, 3.851], [-2.52, 2.906, 3.851], [-5.033, -1.453, 3.85], [-1.258, 5.089, 3.851], [-2.517, -1.456, 3.852], [-3.78, 0.724, 3.852], [-5.038, 2.909, 3.85], [-2.521, 1.453, 4.362], [-5.039, -2.908, 4.364], [-5.036, 1.456, 4.362], [-1.259, -0.728, 4.366], [-3.775, -0.729, 4.364], [-1.258, 3.633, 4.359], [-3.778, 3.632, 4.364], [-2.522, 1.455, 5.901], [-5.038, -2.91, 5.905], [-5.035, 1.453, 5.901], [-1.26, 3.632, 5.899], [-3.779, -0.728, 5.903], [-1.257, -0.726, 5.907], [-3.775, 3.635, 5.904], [-2.522, 0.003, 6.416], [-2.513, 4.361, 6.418], [-1.262, 2.179, 6.415], [-6.29, 2.178, 6.426], [-5.036, 0.0, 6.42], [-3.78, 2.182, 6.421], [-3.778, -2.186, 6.418], [-2.52, 0.009, 7.95], [-1.258, 2.18, 7.95], [-2.515, 4.359, 7.954], [-6.294, 2.176, 7.966], [-5.035, 0.0, 7.96], [-3.777, 2.179, 7.96], [-3.78, -2.189, 7.957], [-2.52, -1.454, 8.458], [-2.509, 2.904, 8.469], [-1.259, 0.736, 8.473], [-5.042, -1.461, 8.473], [-3.782, 0.733, 8.487], [-1.253, 5.084, 8.489], [-5.036, 2.896, 8.49], [-2.517, -1.399, 9.819], [-2.57, 2.942, 9.861], [-1.259, 0.669, 9.865], [-4.988, -1.421, 9.865], [-3.71, 0.723, 9.886], [-1.311, 5.038, 9.887], [-5.056, 2.976, 9.891], [-1.265, 2.17, 11.14], [-5.043, 1.444, 11.169], [-2.529, -1.504, 11.665], [-4.69, -0.714, 12.799], [-0.79, 0.01, 12.797], [-3.36, 2.793, 12.812], [-1.662, 4.298, 14.364], [-4.253, -2.944, 14.362], [-2.93, 0.723, 14.369], [-2.527, -1.505, 17.523], [-1.266, 2.126, 17.51], [-5.039, 1.404, 17.509], [-4.623, -0.779, 19.007], [-3.368, 2.854, 19.008], [-0.849, -0.052, 19.007], [-2.947, 0.679, 20.514], [-1.683, 4.305, 20.501], [-4.212, -2.962, 20.513]]}, "structure_relaxed_in_r2scan": {"lattice_angstrom": [[-1.259, 6.541, 0.0], [-5.035, -4.361, 0.0], [0.632, 0.061, 40.732]], "species": ["Te", "Te", "Te", "Pt", "Pt", "Pt", "Te", "Te", "Te", "O", "O", "O", "O", "O", "O", "O", "C", "C", "C", "C", "C", "C", "C", "C", "C", "C", "C", "C", "C", "C", "C", "C", "C", "C", "C", "C", "C", "C", "C", "C", "C", "C", "C", "C", "C", "C", "C", "C", "C", "C", "C", "C", "C", "C", "C", "C", "C", "C", "C", "C", "C", "C", "C", "C", "C", "C", "C", "C", "C", "C", "C", "C", "C", "C", "C", "C", "C", "C", "C", "C", "C", "C", "C", "C", "C", "C", "C", "C", "C", "C", "C", "C", "C", "C", "C", "C", "C", "C", "C", "C", "C", "C", "C", "C", "C", "C", "C", "C", "C", "C", "C", "C", "C", "C", "C", "C", "C", "C", "C", "C", "C", "C", "C", "C", "C", "C", "C", "C", "C", "C", "C", "C", "C", "C", "C", "C", "C", "C", "C", "C", "C", "C", "C", "C", "C", "C", "C", "C", "C", "C", "C", "C", "C", "C", "C", "C", "O", "O", "O", "O", "O", "O", "O", "Te", "Te", "Te", "Pt", "Pt", "Pt", "Te", "Te", "Te", "Te", "Te", "Te", "Pt", "Pt", "Pt", "Te", "Te", "Te"], "cartesian_positions_angstrom": [[-5.7, 1.422, -16.401], [-2.064, 2.106, -16.378], [-3.366, -1.432, -16.352], [-4.236, 2.866, -14.813], [-5.363, -0.761, -14.802], [-1.678, 0.056, -14.824], [-2.498, 4.357, -13.681], [-5.04, -2.908, -13.205], [-3.774, 0.73, -13.161], [-3.73, -2.145, -11.959], [-1.321, 2.208, -11.96], [-6.288, 2.118, -11.958], [-2.474, -0.02, -11.933], [-3.784, 2.233, -11.926], [-5.081, -0.025, -11.928], [-2.538, 4.368, -11.865], [-3.783, -2.183, -10.554], [-1.258, 2.178, -10.553], [-6.296, 2.184, -10.552], [-3.778, 2.176, -10.53], [-2.526, 0.003, -10.532], [-5.035, 0.005, -10.531], [-2.521, 4.361, -10.507], [-1.261, 0.728, -10.029], [-5.036, -1.454, -10.029], [-1.259, 5.092, -10.018], [-5.04, 2.907, -10.028], [-2.527, -1.452, -10.017], [-2.517, 2.901, -10.018], [-3.779, 0.728, -10.016], [-1.26, 0.729, -8.483], [-1.26, 5.091, -8.478], [-5.037, -1.455, -8.483], [-2.522, -1.454, -8.477], [-5.038, 2.908, -8.482], [-3.78, 0.727, -8.476], [-2.517, 2.905, -8.478], [-5.036, -2.908, -7.966], [-2.518, 1.453, -7.964], [-3.779, -0.727, -7.964], [-1.26, -0.724, -7.966], [-3.779, 3.633, -7.965], [-5.038, 1.455, -7.963], [-1.258, 3.633, -7.966], [-5.037, -2.906, -6.424], [-2.519, 1.454, -6.424], [-3.777, -0.726, -6.424], [-3.778, 3.634, -6.424], [-1.261, -0.726, -6.424], [-5.036, 1.454, -6.422], [-1.259, 3.634, -6.424], [-2.518, 4.361, -5.911], [-6.295, 2.181, -5.91], [-1.26, 2.18, -5.909], [-3.778, 2.181, -5.909], [-3.778, -2.18, -5.91], [-2.518, 0.001, -5.909], [-5.035, -0.0, -5.909], [-2.519, 4.361, -4.369], [-2.518, 0.001, -4.368], [-0.001, -0.001, -4.368], [-3.776, -2.18, -4.368], [-1.26, 2.181, -4.368], [-3.778, 2.181, -4.368], [-5.036, 0.0, -4.368], [-5.035, -1.454, -3.854], [-1.259, 5.087, -3.854], [-3.777, 0.727, -3.854], [-5.037, 2.907, -3.854], [-1.258, 0.727, -3.854], [-2.518, 2.908, -3.854], [-2.518, -1.453, -3.854], [-5.036, -1.454, -2.313], [-1.259, 5.088, -2.313], [-3.777, 0.727, -2.313], [-5.036, 2.907, -2.313], [-1.259, 0.727, -2.313], [-2.518, 2.907, -2.313], [-2.518, -1.454, -2.313], [-3.777, -0.727, -1.799], [-5.036, 1.454, -1.799], [-2.518, 1.454, -1.799], [-3.777, 3.634, -1.799], [-5.036, -2.907, -1.799], [-1.259, 3.634, -1.799], [-1.259, -0.727, -1.799], [-3.777, -0.727, -0.257], [-5.036, 1.454, -0.257], [-2.518, 1.454, -0.257], [-3.777, 3.634, -0.257], [-5.036, -2.907, -0.257], [-1.259, 3.634, -0.257], [-1.259, -0.727, -0.257], [-2.518, 0.0, 0.257], [-3.777, 2.18, 0.257], [-1.259, 2.18, 0.257], [-2.518, 4.361, 0.257], [-3.777, -2.18, 0.257], [-5.036, 0.0, 0.257], [-1.259, 6.541, 0.257], [-2.518, 0.0, 1.799], [-3.777, 2.18, 1.799], [-1.259, 2.18, 1.799], [-2.518, 4.361, 1.799], [-3.777, -2.18, 1.799], [-5.036, 0.0, 1.799], [-1.259, 6.541, 1.799], [-1.259, 0.727, 2.313], [-2.518, 2.907, 2.313], [-5.036, -1.454, 2.313], [-1.259, 5.088, 2.313], [-2.518, -1.454, 2.313], [-3.777, 0.727, 2.313], [-5.036, 2.907, 2.313], [-1.259, 0.725, 3.854], [-2.518, 2.907, 3.853], [-5.035, -1.453, 3.853], [-1.258, 5.089, 3.854], [-2.518, -1.454, 3.855], [-3.776, 0.727, 3.853], [-5.036, 2.907, 3.854], [-2.517, 1.454, 4.368], [-5.036, -2.908, 4.367], [-5.034, 1.453, 4.368], [-1.258, -0.728, 4.37], [-3.776, -0.727, 4.368], [-1.257, 3.634, 4.366], [-3.776, 3.633, 4.369], [-2.517, 1.453, 5.908], [-5.036, -2.911, 5.907], [-5.034, 1.452, 5.91], [-1.254, 3.635, 5.906], [-3.776, -0.73, 5.91], [-1.255, -0.728, 5.911], [-3.775, 3.631, 5.911], [-2.518, 0.0, 6.42], [-2.511, 4.358, 6.421], [-1.257, 2.18, 6.42], [-6.29, 2.177, 6.426], [-5.031, -0.0, 6.427], [-3.776, 2.177, 6.426], [-3.777, -2.188, 6.422], [-2.518, 0.004, 7.962], [-1.256, 2.176, 7.96], [-2.508, 4.357, 7.96], [-6.292, 2.177, 7.971], [-5.032, -0.002, 7.973], [-3.774, 2.178, 7.973], [-3.778, -2.187, 7.962], [-2.514, -1.455, 8.449], [-2.508, 2.903, 8.475], [-1.257, 0.727, 8.475], [-5.036, -1.461, 8.475], [-3.776, 0.727, 8.495], [-1.25, 5.086, 8.497], [-5.035, 2.9, 8.494], [-2.48, -1.495, 9.807], [-2.563, 2.921, 9.876], [-1.248, 0.665, 9.87], [-4.987, -1.432, 9.872], [-3.712, 0.693, 9.902], [-1.304, 5.044, 9.903], [-5.042, 2.966, 9.899], [-1.262, 2.175, 11.098], [-5.03, 1.453, 11.148], [-2.549, -1.435, 11.624], [-4.709, -0.683, 12.762], [-0.793, 0.034, 12.764], [-3.365, 2.855, 12.772], [-1.686, 4.326, 14.299], [-4.389, -2.861, 14.355], [-2.943, 0.807, 14.32], [-2.6, -1.456, 17.719], [-1.356, 2.202, 17.728], [-5.111, 1.457, 17.715], [-4.698, -0.72, 19.184], [-3.445, 2.913, 19.198], [-0.922, 0.008, 19.169], [-3.011, 0.726, 20.653], [-1.763, 4.375, 20.65], [-4.294, -2.899, 20.662]]}}], "notes_on_the_results": {"notes": ["the search could add or remove atoms at the chemical potentials given, as if from a reservoir, and the interface energy includes what that gained; had the two crystals been their only source, with pure elements left over, the same cells would give −0.47 J/m², or less if those elements reacted in turn"]}, "run_times": ["structure search with the learned potential PET-MAD, 3 runs (181 to 212 atoms): 1,240 to 1,506 s each on 16 vCPUs (AMD EPYC).", "r²SCAN relaxation in our DFT code, 3 runs (181 to 212 atoms): 221 to 699 s each on 16 vCPUs (AMD EPYC, Intel Xeon).", "r²SCAN single point in our DFT code, 3 runs (181 to 212 atoms): 505 to 647 s each on 16 vCPUs (AMD EPYC)."]}